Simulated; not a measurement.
{"formula": "RaAl2O(BO3)2", "space_group": "R32", "property": "electric field gradients and quadrupole couplings", "method": {"name": "r²SCAN", "program": "dft", "known_error": "In our tests on 74 crystals, 83 quadrupole couplings of various elements lay typically 10% from the measured ones, and within 25% four times in five, though small ones can be far off."}, "notes": ["The gradients are for atoms at rest. Vzz is the tensor's principal value of largest size. A coupling is the size of eQVzz/h, for the isotope's tabulated quadrupole moment Q (Stone, IAEA, INDC(NDS)-0833, 2021). A site's number counts its element's sites in the structure's order.", "We haven't compared a gradient at Ra with measurement, so the known error doesn't cover it.", "The values leave out spin–orbit coupling.", "The remaining notes are on the crystal's structure and ground state.", "Nearly all the compounds of Ra from which the hull is built are copies of like elements' compounds, so a missing competing phase is likelier than usual.", "The gap in r²SCAN is typically 20 to 30% too narrow, by our tests."], "caution": "Some of these results are doubtful; see the notes after them.", "structure": {"cell": {"a": 5.085, "c": 24.613}, "sites": [["Ra", "3a", 0, 0, 0], ["Al", "6c", 0, 0, 0.4317], ["B", "6c", 0, 0, 0.2628], ["O", "3b", 0, 0, 0.5], ["O", "18f", 0.0256, 0.5481, 0.9326]], "relaxed_in": "r²SCAN", "starting_structure": "a guess, made by putting other elements into another crystal's structure, with its cell estimated from like compounds, by learned potentials and a fit to DFT's volumes"}, "values": {"sites": {"Ra": {"Vzz_1e21_V_per_m2": 3.18, "asymmetry": 0.0}, "Al": {"Vzz_1e21_V_per_m2": -2.77, "asymmetry": 0.0, "Vzz_axis": "along c (towards a neighbouring O)", "isotope": "27Al", "quadrupole_coupling_size_MHz": 9.81, "highest_NQR_line_MHz": 2.94}, "B": {"Vzz_1e21_V_per_m2": 2.7, "asymmetry": 0.0, "isotope": "11B", "quadrupole_coupling_size_MHz": 2.65, "highest_NQR_line_MHz": 1.33}, "O1": {"Vzz_1e21_V_per_m2": 4.2, "asymmetry": 0.0, "isotope": "17O", "quadrupole_coupling_size_MHz": 2.6, "highest_NQR_line_MHz": 0.78}, "O2": {"Vzz_1e21_V_per_m2": 7.07, "asymmetry": 0.95, "isotope": "17O", "quadrupole_coupling_size_MHz": 4.38, "highest_NQR_line_MHz": 1.17}}}, "ground_state": {"method": "r²SCAN", "program": "dft", "energy_above_hull_meV_per_atom": 16, "magnetic_order": "none"}, "notes_on_the_results": {"notes": ["By Löwdin's projections, Al's p orbital along the axis of Vzz holds 0.39 electrons, and the two across it 0.38 each on average. These counts move charge from anions to cations, so they compare only between sites with like neighbours, and to about 0.03 electron. In our tests an imbalance of under 0.2 electron followed the gradient poorly.", "Where the asymmetry is near 1, Vzz's sign and axis say little."]}, "run_times": {"this_property": ["r²SCAN single point with electric field gradients (12 atoms, 242 k-points): 16 s on 4 vCPUs (Intel Xeon).", "r²SCAN single point (12 atoms, 242 k-points): 22 s on 4 vCPUs (Intel Xeon).", "Together these used 2.5 vCPU-minutes."]}}